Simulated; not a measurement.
{"formula": "Ac2PaNpN6", "space_group": "P2_1/c", "property": "orbital make-up of the electronic states", "method": {"name": "r²SCAN, with Löwdin's projections of the states", "program": "our DFT code", "known_error": "In our tests on 61 crystals, our DFT code and VASP agreed within 0.05 eV on a centre and 1 point on a share nine times in ten, but another choice of orbitals often changes a share by 10 to 60% of itself, and typically moves a centre by 0.1 eV, or by 0.3 for an early metal's d and 0.7 for a metal's p."}, "notes": ["Our DFT code projects the states on free atoms' orbitals, made orthogonal by Löwdin's method, and our own script averages over energy, so counts and shares are approximate.", "A shell's centre is the mean energy of the middle 80% of its filled states, over all its element's atoms, and its marks are the means around their 10% and 90% points. Its count includes its share of the bonds, so a formally empty shell has one too.", "What a shell has below the lowest energy that is counted, as in the 2s bands of N, O and F, is left out, so its count can be short.", "Energies are from the valence-band top, and states are counted down to −12 eV. A shell may have gaps between its marks, so its centre is a mean and needn't be a level. Weight in a distant band can pull a mark far out, and the centre too.", "In reality the 5f states of Pa and Np are much changed by spin–orbit coupling and by correlation, which are left out, so their figures are only a rough guide.", "The shares of the highest filled and the lowest empty state are means over any states that are degenerate with them. Those within 0.3 eV can differ, since a flatter band nearby can outweigh that state.", "The rest of the states lies in shells that aren't named, such as most elements' outer s, or in no orbital, as between the atoms. Most metals' empty p shells aren't projected on, so their neighbours' counts and shares take in part of that weight.", "The d shells of Ac, Pa and Np are wide enough to take in part of the neighbours' states, so their weight in the filled states can be too high.", "The f shell of Ac is empty in the free atom, so its count is mixed in from other states, and its weight in the filled states depends much on the projection.", "The remaining notes are on the crystal's structure and ground state.", "Few compounds of Pa have been made, so a missing competing phase is likelier than usual.", "With spin–orbit coupling a gap in r²SCAN is usually too narrow, so it needn't be nearer the real one than the gap without."], "caution": "The crystal's structure or ground state is in some doubt; see the notes after the results.", "values": {"filled_shells": {"Ac 6d": {"electrons_per_atom": 1.2, "centre_eV": -2.62, "lower_mark_eV": -7.0, "upper_mark_eV": -0.9}, "Ac 5f": {"electrons_per_atom": 0.4, "centre_eV": -2.24, "lower_mark_eV": -7.7, "upper_mark_eV": -0.6}, "Pa 6d": {"electrons_per_atom": 1.9, "centre_eV": -3.16, "lower_mark_eV": -6.9, "upper_mark_eV": -1.5}, "Pa 5f": {"electrons_per_atom": 1.7, "centre_eV": -1.77, "lower_mark_eV": -4.7, "upper_mark_eV": -0.6}, "Np 6d": {"electrons_per_atom": 1.9, "centre_eV": -3.36, "lower_mark_eV": -5.1, "upper_mark_eV": -2.1}, "Np 5f": {"electrons_per_atom": 3.7, "centre_eV": -1.95, "lower_mark_eV": -3.4, "upper_mark_eV": -0.8}, "N 2p": {"electrons_per_atom": 3.7, "centre_eV": -2.22, "lower_mark_eV": -3.7, "upper_mark_eV": -0.7}}, "shares_within_0.3_eV_of_the_valence_band_top_percent": {"N 2p": 67, "Np 5f": 12, "Ac 5f": 4, "Pa 5f": 3, "Ac 6d": 2, "Pa 6d": 1, "Np 6d": 1, "the rest": 10}, "shares_within_0.3_eV_of_the_conduction_band_bottom_percent": {"Np 5f": 97, "Ac 6d": 1, "N 2p": 1}, "shares_of_the_highest_filled_state_percent": {"N 2p": 65, "Np 5f": 14, "Ac 5f": 4, "Ac 6d": 3, "Pa 5f": 2, "the rest": 12}, "shares_of_the_lowest_empty_state_percent": {"Np 5f": 98, "Ac 5f": 1, "the rest": 1}}, "structure": {"cell": {"a": 6.106, "b": 6.079, "c": 10.529, "beta": 125.3}, "sites": [["Ac", "4e", 0.2562, 0.0222, 0.7505], ["Pa", "2a", 0, 0, 0], ["Np", "2d", 0.5, 0, 0.5], ["N", "4e", 0.1832, 0.0138, 0.2597], ["N", "4e", 0.2753, 0.7104, 0.0394], ["N", "4e", 0.3241, 0.226, 0.0421]], "relaxed_in": "r²SCAN", "starting_structure": "a calculated one from the Alexandria database"}, "ground_state": {"method": "r²SCAN", "program": "our DFT code", "energy_above_hull_meV_per_atom": 24, "magnetic_order": "none"}, "notes_on_the_results": {"notes": ["The remaining notes are on the crystal's structure and ground state.", "In r²SCAN, a gap as narrow as this crystal's is often half the real one, or less.", "Spin–orbit coupling takes the ground state's density of states at the Fermi level from 0.00 to 0.48 per eV per atom."]}, "run_times": {"this_property": ["Our DFT code, r²SCAN single point with density of states (20 atoms, 100 k-points, 567-point k-mesh for the density of states): 2.5 min on 16 vCPUs (Intel Xeon)."]}}